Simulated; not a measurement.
{"formula": "Na5SnP3", "space_group": "P2_1/c", "property": "relaxed structure and formation energy", "method": {"name": "r²SCAN", "program": "dft", "known_error": "On compounds other than oxides and halides in our tests, it missed measured formation enthalpies by 0.06 eV per atom and volumes by 1.6% on average. Its competing phases and elements may have used any of our builds. Put on one zero, their energies agreed within 0.13 meV per atom in nine of ten, but about one magnetic run in fifty ended in another state."}, "notes": ["A learned potential took the relaxation's first steps, and DFT finished it. No distortion of lower symmetry was looked for, except any that an order of spins or orbitals brings, so the crystal may be unstable against one.", "The values with spin–orbit coupling rest on a further run, with no atom moved. All the others leave it out.", "The hull is built from a list of measured and predicted phases of these elements, in the same method. Most of those were relaxed by a learned potential and then loosely by DFT, which in a few left the potential's cell as it was.", "A label such as Na1 counts that element's sites, in the structure's order.", "The formation energy is relative to bcc Na, grey Sn and black P (measured enthalpies usually start from red P or else from white P, which lies higher).", "The gap in r²SCAN is typically 20 to 30% too narrow, by our tests."], "structure": {"cell": {"a": 8.275, "b": 7.417, "c": 15.613, "beta": 121.54}, "sites": [["Na", "4e", 0.0037, 0.1611, 0.0817], ["Na", "4e", 0.092, 0.0028, 0.761], ["Na", "4e", 0.2545, 0.5202, 0.0887], ["Na", "4e", 0.3158, 0.6437, 0.7426], ["Na", "4e", 0.41, 0.0383, 0.0883], ["Sn", "4e", 0.3374, 0.1468, 0.4105], ["P", "4e", 0.0604, 0.2334, 0.9175], ["P", "4e", 0.3368, 0.703, 0.9295], ["P", "4e", 0.3597, 0.2441, 0.2633]], "relaxed_in": "r²SCAN", "before_relaxation": {"source": "a measured one from the Crystallography Open Database", "space_group": "P2_1/c", "cell": {"a": 8.289, "b": 7.456, "c": 15.732, "beta": 121.6}, "sites": [["Na", "4e", 0.0028, 0.1631, 0.0821], ["Na", "4e", 0.0912, 0.0036, 0.7607], ["Na", "4e", 0.2545, 0.5191, 0.0896], ["Na", "4e", 0.3161, 0.6448, 0.7418], ["Na", "4e", 0.411, 0.0369, 0.0877], ["Sn", "4e", 0.338, 0.1463, 0.4115], ["P", "4e", 0.0621, 0.234, 0.9181], ["P", "4e", 0.338, 0.7002, 0.9293], ["P", "4e", 0.3597, 0.2435, 0.2654]]}}, "values": {"formation_energy_eV_per_atom": -0.5, "energy_above_hull_meV_per_atom": 0, "cohesive_energy_eV_per_atom": 2.59, "band_gap_eV": 1.54, "gap_is_direct": true, "least_direct_gap_eV": 1.54, "density_g_per_cm3": 2.66, "volume_Å3_per_atom": 22.69, "magnetic_order": "none", "formation_energy_with_spin_orbit_eV_per_atom": -0.499, "band_gap_with_spin_orbit_eV": 1.54, "least_direct_gap_with_spin_orbit_eV": 1.54, "dimensions_of_bonding": 3, "is_polar": false, "nearest_neighbours_Å": {"Sn–P": 2.51, "Na–P": 2.86}, "neighbours": {"Na1": "4 P (2 at 2.89, 1 at 2.91 and 1 at 2.98 Å) [NaP₄ tetrahedron, angles 100 to 119°]", "Na2": "5 P at 2.89 to 3.55 Å, 6 Na at 3.19 to 3.58 Å and 2 Sn at 3.33 and 3.37 Å [1 more P at 4.00 Å]", "Na3": "5 P at 3.12 to 3.25 Å [NaP₅ square pyramid]", "Na4": "4 P (1 at 2.86, 2 at 2.87 and 1 at 2.90 Å) [NaP₄ tetrahedron, angles 96 to 121°]", "Na5": "5 P at 2.96 to 3.34 Å and 1 Na at 3.19 Å", "Sn": "4 P (2 at 2.51, 1 at 2.58 and 1 at 2.61 Å) [SnP₄ tetrahedron, angles 97 to 116°]", "P1 and P3": "1 Sn at 2.51 Å and 8 Na at 2.86 to 3.34 Å", "P2": "2 Sn at 2.58 and 2.61 Å and 7 Na at 2.87 to 3.55 Å"}, "shortest_distances_of_other_pairs_Å": {"Sn–Sn": 3.45}, "lowest_mixture_of_other_formulas": [{"formula": "Na8SnP4", "space_group": "Fd-3m", "share_of_atoms": 0.722, "formation_energy_eV_per_atom": -0.496, "structure_is_by_analogy": true}, {"formula": "NaSnP", "space_group": "P6_3mc", "share_of_atoms": 0.167, "formation_energy_eV_per_atom": -0.395, "structure_is_from": "the Materials Project"}, {"formula": "NaP", "space_group": "P2_1/c", "share_of_atoms": 0.111, "formation_energy_eV_per_atom": -0.514, "structure_is_by_analogy": true}], "energy_above_that_mixture_meV_per_atom": -19}, "measured": ["Measured at an unlisted temperature: a = 8.289 Å, b = 7.456 Å, c = 15.732 Å and β = 121.60° (Zeitschrift für Kristallographie, 1991; COD 1008463). The relaxed volume is 1.4% smaller. In the measured cell, the relaxed fractional coordinates put every atom within 0.04 Å of its measured place.", "Measured: volume 23.00 Å³/atom (diffraction)."], "notes_on_the_results": {"notes": ["Through its 4 to 5 P, each Na shares edges with 7 to 10 Na and 0 to 2 Sn, and corners with 11 to 14 Na (Na–P–Na 97 to 147°) and 2 to 5 Sn. Through its 4 P, Sn shares edges with 7 Na and 1 Sn, and corners with 16 Na.", "The NaP in the mixture lies 4 meV per atom below a measured form, which is in space group P2_12_12_1 (COD 1528277).", "Learned potentials relaxed some other structures of this formula and put them higher, and DFT didn't calculate them. The nearest is in space group C2/c, and is estimated to lie about 95 meV per atom higher.", "The relaxed crystal is itself among the listed phases, one from the Materials Project, and the Materials Project or the COD lists a sample in its space group.", "No moments survive from a start with parallel spins.", "The band gap is direct, at Γ."]}, "run_times": {"relaxation_and_ground_state": ["The learned potential PET-MAD, first guess at the structure, which DFT may not use (36 atoms): 8 s on 4 vCPUs (AMD EPYC).", "r²SCAN single point, 2 runs (36 atoms): 12 s (48 k-points) and 15 s (18 k-points, spin-polarised) on 16 vCPUs (AMD EPYC).", "r²SCAN single point (36 atoms, 8 k-points): 16 s on 4 vCPUs (AMD EPYC).", "r²SCAN relaxation (36 atoms, 18 k-points, 5 steps): 16 s on 16 vCPUs (AMD EPYC).", "r²SCAN single point with band energies, 3 runs (36 atoms, 18 k-points): from 12 s (bands at 15 k-points) to 19 s (bands at 44 k-points) on 16 vCPUs (AMD EPYC), summing to 46 s.", "r²SCAN+SOC single point with band energies (36 atoms, 8 k-points, bands at 14 k-points): 32 s on 16 vCPUs (AMD EPYC).", "Together these used 34 vCPU-minutes."]}}